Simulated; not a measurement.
{"series": "Rh(C2H4)(CO)2*, on the clean faces of conductors", "what_changes": "the face", "about": "These values are gathered from the members' own records, and the series may have further members that aren't given here. A pair of members is compared in the methods that have both. The methods disagree on it if two put it in opposite orders, each by more than any stated margin, and it's otherwise too close to tell if one is within that margin. Signs are counted likewise. A percentage is null where the mean size is within the margin. Agreement between methods doesn't show that they're right.", "quantities": [{"quantity": "the energy of Rh(solid) + 4 CH4(g) + 2 H2O(g) → Rh(C2H4)(CO)2* + 8 H2(g), in eV", "methods_and_checks": ["Plane-wave PAW DFT. rev-vdW-DF2 made the structures and vibrations, from starts that learned potentials proposed, and r²SCAN+rVV10, optB88-vdW and RPBE are single points on those structures. optB88-vdW is close kin to rev-vdW-DF2, so their agreement shows little, and RPBE has no dispersion, so it binds large fragments too weakly. A star marks what is adsorbed. Each fragment is alone in its cell on a clean face, where a film that grows is crowded and rough. Energies are electronic, with no zero-point energy unless they say so. Against 9 binding energies of H, O and small molecules on Ru, Rh and Ir, derived from measurements, the mean absolute error was 0.33 eV (29% of the mean size) in rev-vdW-DF2, 0.49 (43%) in r²SCAN+rVV10, 0.33 (29%) in optB88-vdW and 0.29 (25%) in RPBE. In rev-vdW-DF2, all of them were too strong. RPBE's error is mostly that of NH₃ and two alkanes, which it binds too weakly or not at all. In rev-vdW-DF2, 7 differences between them of over 0.2 eV (0.61 on average) were 25% off, and 100% had the right sign. So rev-vdW-DF2 missed our pass mark (0.2 eV and 25%, with differences under 50% off and 85% right in sign). Trends between faces are barely tested. No measured case had a halogen, a precursor or a large ligand, or was on Mo or a compound. In all 26 whole reactions that were checked against tabulated enthalpies (of metal halides, carbonyls and RuO₄), all four methods put the way from the gaseous precursor to the film too far uphill, by a mean 1.6 to 1.9 eV a molecule (47% to 57% of the mean size). Their spread doesn't show this error, and how it's shared among the steps is unknown."], "members": [{"member": "Rh(111)", "note": "It has a ligand that touches its Rh only by another atom than the usual C, which is 2.64 Å away.", "rev-vdW-DF2": 3.44, "r²SCAN+rVV10": 3.73, "optB88-vdW": 3.28, "RPBE": 4.93}, {"member": "RhAl(110)", "rev-vdW-DF2": 3.63, "r²SCAN+rVV10": 4.12, "optB88-vdW": 3.42, "RPBE": 4.9}], "agreement": {"margin": 0.05, "all methods but RPBE": {"on_each_member's_sign": {"agree": 2, "disagree": 0}, "on_each_pair's_order": {"agree": 1, "disagree": 0}}, "all methods": {"on_each_member's_sign": {"agree": 2, "disagree": 0}, "on_each_pair's_order": {"agree": 0, "disagree": 0, "too_close_to_tell": 1}}, "r²SCAN+rVV10 against rev-vdW-DF2": {"on_each_member's_sign": {"agree": 2, "disagree": 0}, "on_each_pair's_order": {"agree": 1, "disagree": 0}, "mean_difference": 0.39, "mean_absolute_difference_as_percent_of_the_mean_size": 11.0, "mean_absolute_difference_in_changes_between_members_as_percent_of_their_mean_size": 105.3}, "optB88-vdW against rev-vdW-DF2": {"on_each_member's_sign": {"agree": 2, "disagree": 0}, "on_each_pair's_order": {"agree": 1, "disagree": 0}, "mean_difference": -0.185, "mean_absolute_difference_as_percent_of_the_mean_size": 5.2, "mean_absolute_difference_in_changes_between_members_as_percent_of_their_mean_size": 26.3}, "RPBE against rev-vdW-DF2": {"on_each_member's_sign": {"agree": 2, "disagree": 0}, "on_each_pair's_order": {"agree": 0, "disagree": 0, "too_close_to_tell": 1}, "mean_difference": 1.38, "mean_absolute_difference_as_percent_of_the_mean_size": 39.0, "mean_absolute_difference_in_changes_between_members_as_percent_of_their_mean_size": 115.8}}}]}